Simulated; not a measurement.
{"formula": "NbPt2Cu", "space_group": "P4/mmm", "property": "plasma frequency and Fermi velocity", "method": {"name": "r²SCAN", "program": "The DFT code and BoltzTraP2 26.3.1", "known_error": "In our tests on 28 metals, its plasma frequencies missed the measured ones by 13% in the median and were mostly too high, most of all in the magnets Fe and FeSn, at 1.7 and 2.6 times the measured."}, "notes": ["BoltzTraP2 interpolated the bands from 1989 irreducible k-points. The sums over the Fermi surface are at 300 K, without spin–orbit coupling. The plasma frequency is Drude's, unscreened. All electrons are taken to have one mean free path λ, which isn't calculated. Correlations that make electrons heavier are left out."], "values": {"plasma_frequency_eV": 6.07, "rms_fermi_velocity_1e5_m_per_s": 5.81, "resistivity_times_mean_free_path_1e-16_ohm_m2": 8.32, "lowest_plasma_frequency_eV": 5.3, "highest_plasma_frequency_eV": 6.42, "resistivity_times_mean_free_path_along_best_axis_1e-16_ohm_m2": 7.47, "resistivity_times_mean_free_path_along_worst_axis_1e-16_ohm_m2": 10.8}, "structure": {"cell": {"a": 2.84, "c": 7.355}, "sites": [["Nb", "1a", 0, 0, 0], ["Pt", "2h", 0.5, 0.5, 0.2631], ["Cu", "1b", 0, 0, 0.5]], "relaxed_in": "r²SCAN", "starting_structure": "a calculated one from the Alexandria database"}, "ground_state": {"method": "r²SCAN", "program": "dft", "energy_above_hull_meV_per_atom": 98, "magnetic_order": "none"}, "notes_on_the_results": {"notes": ["The plasma frequency is 6.42 eV in the ab plane and 5.30 along c, with a root mean square of 6.07. On their own k-mesh, these sums have 0.62 states per eV and atom at the Fermi level.", "The resistivity times λ is 7.47 × 10⁻¹⁶ Ω m² in the ab plane and 10.8 along c, with a harmonic mean of 8.32.", "The remaining notes are on the crystal's structure and ground state.", "The crystal lies 98 meV per atom above another structure of this formula, one from OQMD in space group Pmmn."]}, "run_times": {"this_property": ["r²SCAN single point with band energies, 6 runs (4 atoms, 726 k-points): from 10 s to 21 s (both of those: bands at 320 k-points) on 4 vCPUs (Intel Xeon), summing to 88 s.", "r²SCAN single point with band energies, 2 runs (4 atoms, 726 k-points): 8 s (bands at 994 k-points) and 11 s (bands at 995 k-points) on 16 vCPUs (Intel Xeon).", "BoltzTraP2, band interpolation and Boltzmann transport, 4 runs (4 atoms, 7 bands): from 14 s (126 irreducible k-points) to 36 s (1,989 irreducible k-points) on 4 vCPUs (AMD EPYC), summing to 80 s.", "Together these used 16 vCPU-minutes."]}}